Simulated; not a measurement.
{"series": "on bare Ru(0001): a precursor of Mo dissociates at its bond to Cl", "what_changes": "the rest of the precursor", "about": "These values are gathered from the members' own records, and the series may have further members that aren't given here. A pair of members is compared in the methods that have both. The methods disagree on it if two put it in opposite orders, each by more than any stated margin, and it's otherwise too close to tell if one is within that margin. Signs are counted likewise. A percentage is null where the mean size is within the margin. Agreement between methods doesn't show that they're right.", "quantities": [{"quantity": "the largest rise on the whole way from the reactants to the products, any desorption included, in eV", "methods_and_checks": ["Plane-wave PAW DFT on slabs in the DFT code, with no zero-point terms. A learned potential proposed the structures, r²SCAN+rVV10 converged them, and any other method is a single point on those. This sort of step missed our check against measurements. Against 10 barriers from the gas to the dissociation of H₂, CH₄ and NH₃ on elemental metals, derived from experiments, r²SCAN+rVV10 was off by 0.34 eV on average (55% of their mean size), and too low in 9. Of 24 differences over 0.3 eV between those cases, r²SCAN+rVV10 had the right sign in 24, and was off by 0.26 eV (35%) on average. Most of the references are for a rigid face, where ours relaxes. That of H₂ on Ru is on the way in from the gas, where ours is a later saddle. No precursor was checked. RPBE has no dispersion term, so can put a state that dispersion binds, as it does a large adsorbed molecule, far too high. The methods' agreement is therefore also counted without it."], "members": [{"member": "MoCl₅", "note": "Its own record lists a doubt.", "r²SCAN+rVV10": 0.15, "rev-vdW-DF2": 0.15, "RPBE": 0.12}, {"member": "MoOCl₄", "note": "No saddle was found. Its own record lists a doubt.", "r²SCAN+rVV10": 0.0}, {"member": "MoO₂Cl₂", "note": "A path with no barrier was found. The rise from the adsorbed complex is unknown."}]}, {"quantity": "the adsorption energy, in eV", "methods_and_checks": ["Plane-wave PAW DFT on slabs in the DFT code, with no zero-point terms. A learned potential proposed the structures, r²SCAN+rVV10 converged them, and any other method is a single point on those. This sort of step missed our check against measurements. Against 10 barriers from the gas to the dissociation of H₂, CH₄ and NH₃ on elemental metals, derived from experiments, r²SCAN+rVV10 was off by 0.34 eV on average (55% of their mean size), and too low in 9. Of 24 differences over 0.3 eV between those cases, r²SCAN+rVV10 had the right sign in 24, and was off by 0.26 eV (35%) on average. Most of the references are for a rigid face, where ours relaxes. That of H₂ on Ru is on the way in from the gas, where ours is a later saddle. No precursor was checked. RPBE has no dispersion term, so can put a state that dispersion binds, as it does a large adsorbed molecule, far too high. The methods' agreement is therefore also counted without it."], "members": [{"member": "MoCl₅", "note": "Its own record lists a doubt.", "r²SCAN+rVV10": -5.96, "rev-vdW-DF2": -5.23, "RPBE": -3.0}, {"member": "MoO₂Cl₂", "note": "Its own record lists a doubt.", "r²SCAN+rVV10": -3.69, "rev-vdW-DF2": -3.12, "RPBE": -1.13}], "agreement": {"margin": 0.03, "all methods but RPBE": {"on_each_member's_sign": {"agree": 2, "disagree": 0}, "on_each_pair's_order": {"agree": 1, "disagree": 0}}, "all methods": {"on_each_member's_sign": {"agree": 2, "disagree": 0}, "on_each_pair's_order": {"agree": 1, "disagree": 0}}, "rev-vdW-DF2 against r²SCAN+rVV10": {"on_each_member's_sign": {"agree": 2, "disagree": 0}, "on_each_pair's_order": {"agree": 1, "disagree": 0}, "mean_difference": 0.65, "mean_absolute_difference_as_percent_of_the_mean_size": 13.5, "mean_absolute_difference_in_changes_between_members_as_percent_of_their_mean_size": 7.0}, "RPBE against r²SCAN+rVV10": {"on_each_member's_sign": {"agree": 2, "disagree": 0}, "on_each_pair's_order": {"agree": 1, "disagree": 0}, "mean_difference": 2.76, "mean_absolute_difference_as_percent_of_the_mean_size": 57.2, "mean_absolute_difference_in_changes_between_members_as_percent_of_their_mean_size": 17.6}}}, {"quantity": "the reaction energy, in eV", "methods_and_checks": ["Plane-wave PAW DFT on slabs in the DFT code, with no zero-point terms. A learned potential proposed the structures, r²SCAN+rVV10 converged them, and any other method is a single point on those. This sort of step missed our check against measurements. Against 10 barriers from the gas to the dissociation of H₂, CH₄ and NH₃ on elemental metals, derived from experiments, r²SCAN+rVV10 was off by 0.34 eV on average (55% of their mean size), and too low in 9. Of 24 differences over 0.3 eV between those cases, r²SCAN+rVV10 had the right sign in 24, and was off by 0.26 eV (35%) on average. Most of the references are for a rigid face, where ours relaxes. That of H₂ on Ru is on the way in from the gas, where ours is a later saddle. No precursor was checked. RPBE has no dispersion term, so can put a state that dispersion binds, as it does a large adsorbed molecule, far too high. The methods' agreement is therefore also counted without it."], "members": [{"member": "MoCl₅", "note": "Its own record lists a doubt.", "r²SCAN+rVV10": -6.79, "rev-vdW-DF2": -5.9, "RPBE": -3.45}, {"member": "MoOCl₄", "note": "Its own record lists a doubt.", "r²SCAN+rVV10": -5.84, "rev-vdW-DF2": -5.06, "RPBE": -2.65}, {"member": "MoO₂Cl₂", "note": "Its own record lists a doubt.", "r²SCAN+rVV10": -4.21, "rev-vdW-DF2": -3.62, "RPBE": -1.95}], "agreement": {"margin": 0.03, "all methods but RPBE": {"on_each_member's_sign": {"agree": 3, "disagree": 0}, "on_each_pair's_order": {"agree": 3, "disagree": 0}}, "all methods": {"on_each_member's_sign": {"agree": 3, "disagree": 0}, "on_each_pair's_order": {"agree": 3, "disagree": 0}}, "rev-vdW-DF2 against r²SCAN+rVV10": {"on_each_member's_sign": {"agree": 3, "disagree": 0}, "on_each_pair's_order": {"agree": 3, "disagree": 0}, "mean_difference": 0.753, "mean_absolute_difference_as_percent_of_the_mean_size": 13.4, "mean_absolute_difference_in_changes_between_members_as_percent_of_their_mean_size": 11.6}, "RPBE against r²SCAN+rVV10": {"on_each_member's_sign": {"agree": 3, "disagree": 0}, "on_each_pair's_order": {"agree": 3, "disagree": 0}, "mean_difference": 2.93, "mean_absolute_difference_as_percent_of_the_mean_size": 52.2, "mean_absolute_difference_in_changes_between_members_as_percent_of_their_mean_size": 41.9}}}]}